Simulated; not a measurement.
{"formula": "Rb2Pa2UTe6", "space_group": "C2/m", "property": "electric field gradients and quadrupole couplings", "method": {"name": "r²SCAN+rVV10", "program": "dft", "known_error": "In our tests on 74 crystals, none a known magnet or with a U, 83 quadrupole couplings lay typically 10% from the measured ones, but small ones can be far off, and in four salts with nearly degenerate d orbitals Fe's Mössbauer splittings were mostly 1.6 to 3 times too large."}, "notes": ["The gradients are for atoms at rest. Vzz is the tensor's principal value of largest size. A coupling is the size of eQVzz/h, for the isotope's tabulated quadrupole moment Q (Stone, IAEA, INDC(NDS)-0833, 2021). A site's number counts its element's sites in the structure's order.", "Spin–orbit coupling is left out, which can move the gradients at and beside Pa, U and Te. In our tests it moved some heavy elements' by next to nothing, and Bi's in Bi₂Se₃ by over half.", "The gradients are those of the magnetic state, whose order, uneven filling of the orbitals or slight distortion can give a site a gradient or an asymmetry that the structure's symmetry forbids. Where it makes a site's atoms differ, the largest is given. An NQR line leaves out the hyperfine field of that order, which would split it.", "The remaining notes are on the crystal's structure and ground state.", "Few compounds of Pa have been made, so a missing competing phase is likelier than usual.", "A partly filled 5f shell has several states in r²SCAN, and a calculation can end in one that is up to 0.1 eV per atom above the lowest, with another gap and another ranking of the magnetic orders. In our tests, r²SCAN's volumes for metals with moments on uranium, plutonium or americium ran from 6% too small to 15% too large.", "The ground state's moments on protactinium and uranium are the spins alone, without the orbital moments that spin–orbit coupling brings. The real moments on protactinium and uranium, and their order, may be quite different, and in many such metals they vanish.", "DFT can miss strong correlation in the 5f bands of protactinium and uranium, so the real states at the Fermi level may be quite different.", "r²SCAN+rVV10 can give a metal moments that are too large, or that the real one lacks, and can choose the wrong order."], "caution": "Some of these results are doubtful; see the notes after them.", "values": {"sites": {"Rb": {"Vzz_1e21_V_per_m2": -3.0, "asymmetry": 0.09, "Vzz_axis": "at 44° to its shortest bond (to Te)", "isotope": "87Rb", "quadrupole_coupling_size_MHz": 9.67, "highest_NQR_line_MHz": 4.84}, "Pa": {"Vzz_1e21_V_per_m2": null}, "U": {"Vzz_1e21_V_per_m2": null}, "Te1": {"Vzz_1e21_V_per_m2": 0.46, "asymmetry": 0.76}, "Te2": {"Vzz_1e21_V_per_m2": 1.62, "asymmetry": 0.73}}}, "structure": {"cell": {"a": 7.538, "b": 13.448, "c": 9.125, "beta": 107.05}, "sites": [["Rb", "4g", 0, 0.1628, 0], ["Pa", "4h", 0, 0.3292, 0.5], ["U", "2c", 0, 0, 0.5], ["Te", "4i", 0.2758, 0, 0.2971], ["Te", "8j", 0.2403, 0.1662, 0.7094]], "relaxed_in": "r²SCAN+rVV10", "starting_structure": "a calculated one from the Alexandria database"}, "ground_state": {"method": "r²SCAN+rVV10", "program": "dft", "energy_above_hull_meV_per_atom": 30, "magnetic_order": "ferromagnetic", "kind_of_order_is_decided_in_this_method": false}, "notes_on_the_results": {"notes": ["In 10²¹ V/m², Vzz comes out as −11.6 (asymmetry 0.18) at Pa and +4.19 (asymmetry 0.40) at U. That isn't given as a value, since the f shell may be partly filled, and this calculation can't be relied on for which of its orbitals are filled.", "At Te1 and Te2, a coarser mesh of k-points may change the gradient by up to a quarter, or by 0.04 × 10²¹ V/m² where it is small.", "The remaining notes are on the crystal's structure and ground state.", "The magnetic order is undecided, since the lowest states are too close to rank with confidence."]}, "run_times": {"this_property": ["r²SCAN+rVV10 single point with electric field gradients, 2 runs (11 atoms, spin-polarised): 3.8 min (245 k-points) and 7.0 min (450 k-points) on 16 vCPUs (Intel Xeon)."]}}